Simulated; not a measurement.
{"material": "amorphous Y₂O₃", "defect": "Pd in place of Y", "method": "These results are calculated by density functional theory, in the hybrid HSE06 unless a key names another functional. The film is modelled by 6 periodic cells, with no surface, which were chosen from 12 for a low energy and a wide gap. First the learned potential PET-MAD-S 1.6 quenched them from the melt at about 600 K/ps, with springs to keep hot anions from pairing. r²SCAN then aged each by keeping whichever of over 100 local disturbances lowered it, and r²SCAN+rVV10 relaxed it to zero stress. Plain r²SCAN then relaxed its atoms once more. Each site is a random Y atom of a cell. The film only relaxes about the defect, and isn't melted or annealed with it, so an impurity that was there during growth may be bonded otherwise. Our plane-wave PAW DFT code relaxed each charge at fixed volume and spin, first in r²SCAN (500 eV) from distorted starts and from the neighbouring charges' structures, and then in HSE06 (450 eV) from the best of those, at the k-point (¼, ¼, ¼), with Γ too for the band edges. Spin–orbit coupling and zero-point motion are left out. Charged cells have Kumagai and Oba's correction, and vertical levels that of Gake et al., both in our own code, with the film's dielectric constants from perturbation theory in r²SCAN, at Γ in one to three of its cells.", "known_error": "In our tests, mostly on vacancies, H and main-group guests in oxides and nitrides, a site's thermodynamic level in HSE06 moved by 0.05 eV in VASP at the same structures (root mean square), by 0.2 in a cell four times as large, and by 0.2 with 60% more starts, which moved a mean of six sites by 0.1. Most hardly moved, and a few by 1 eV or more. Those starts moved HSE06's vertical levels by 0.4 eV, and formation energies in both HSE06 and r²SCAN by 0.2, apart from two sites in Si₃N₄. Where we compared them, HSE06's gaps of such cells lay from about 1.5 eV under measured ones (SiO₂ and AlN) to about 1 over (Nb₂O₅), so whether a level near an edge is in a real film's gap isn't settled.", "check_against_measurements": "In HSE06, eleven vertical levels in amorphous oxides were 0.9 eV from measured absorption, photoemission and detrapping energies (root mean square), which misses our bar of 0.6, though an absorption also has the attraction that these leave out. The error in a change was 1.2 eV, against 2.1 for predicting none. HSE06's thermodynamic levels in two silicate glasses failed against redox potentials in melts: under 80% of pairs were in order, and changes were worse than predicting none. A melt compensates each charge and these cells don't, and the errors follow the defect's charge, by about 1 eV for each unit.", "definitions": "A level is the Fermi level at which two relaxed charges are equal in energy, whatever barrier lies between them. A vertical level keeps the atoms of its first charge, and has no attraction between electron and hole. Each method's edges are its own highest filled and lowest empty levels of the same cell with nothing added. They can be tail states, and they and the film's own traps can lie on the miscoordinated atoms that a fast quench leaves. U is the level at which a charge gains an electron less that at which it loses one. It is given only at sites where every carrier is on or beside the defect, and the spin on the Pd changes in both steps with no bond between anions made or broken, so its mean needn't be the difference of the mean levels. A carrier counts as spread if under about half of it lies in a sphere of 15 atoms' volume. So small a cell can't hold a shallow, hydrogen-like state. A state with no unpaired electron is spin-restricted. Each method has its own state of each charge, which is the lowest that it found, except that one with a spread carrier has to be 0.7 eV lower to count, and one with a carrier trapped elsewhere 0.5 eV. Charges that weren't tried can be lower, as the film itself can trap further carriers. A bond is any contact within 0.45 Å of the covalent radii's sum that no third atom bridges at over 80°. Formation energies have the Fermi level at the method's own valence edge, and exchange atoms with fcc Pd and hcp Y. They leave out what the glass itself gained, where undoing the defect shows a gain. If the Pd held all the change, its formal valence would be the charge plus 3. An atom's spin or share is that in its Voronoi cell.", "charges_tried": ["+1", "0", "−1", "−2", "−3"], "site": "4 of 6", "place_angstrom": [3.85, 8.34, 5.41], "bonds_of_the_Y_that_was_there_in_r2scan": "O at 2.16, O at 2.19, O at 2.26, O at 2.31, O at 2.40, O at 2.80 Å", "the_host_cells_atoms_by_number_of_bonds_in_r2scan": {"O": {"3": 7, "4": 48, "5": 8}, "Y": {"5": 6, "6": 29, "7": 7}}, "structure_before_relaxing_made_from_the_r2scan_host": {"lattice_angstrom": [[11.594, -0.158, -0.03], [-0.158, 11.712, -0.091], [-0.03, -0.091, 11.628]], "positions_angstrom": {"O1": [4.39, 6.68, 3.9], "O2": [10.88, 5.79, 2.07], "O3": [1.93, 5.05, 7.48], "O4": [9.68, 0.1, 11.37], "O5": [0.72, 8.98, 9.62], "O6": [5.37, 1.79, 9.56], "O7": [0.29, 10.9, 3.52], "O8": [0.18, 8.76, 1.19], "O9": [7.73, 2.77, 11.01], "O10": [10.01, 2.57, 5.03], "O11": [1.14, 5.57, 4.32], "O12": [6.66, 1.87, 1.87], "O13": [0.48, 2.6, 2.66], "O14": [7.68, 0.02, 6.76], "O15": [8.54, 6.79, 9.41], "O16": [3.58, 3.66, 2.06], "O17": [2.38, 5.71, 10.26], "O18": [1.54, 11.53, 9.18], "O19": [6.56, 8.72, 9.88], "O20": [8.72, 8.84, 0.97], "O21": [1.76, 1.7, 5.58], "O22": [1.97, 10.77, 6.44], "O23": [4.76, 10.24, 6.23], "O24": [10.82, 11.15, 5.95], "O25": [6.28, 10.77, 0.53], "O26": [9.21, 3.2, 2.23], "O27": [9.63, 9.56, 9.36], "O28": [0.84, 0.33, 0.73], "O29": [6.23, 0.5, 4.26], "O30": [7.48, 0.05, 9.66], "O31": [5.68, 4.64, 11.5], "O32": [7.42, 6.74, 3.65], "O33": [5.56, 7.8, 0.81], "O34": [5.82, 6.02, 9.13], "O35": [4.19, 10.88, 9.27], "O36": [10.77, 8.25, 3.87], "O37": [3.43, 8.11, 9.63], "O38": [5.31, 9.52, 3.33], "O39": [3.22, 0.29, 3.03], "O40": [2.27, 8.83, 3.68], "O41": [8.28, 9.53, 3.79], "O42": [7.39, 3.72, 4.83], "O43": [11.19, 6.35, 10.61], "O44": [7.76, 6.03, 6.47], "O45": [10.81, 8.04, 6.69], "O46": [4.17, 4.03, 8.59], "O47": [10.67, 3.0, 10.52], "O48": [2.32, 2.97, 11.19], "O49": [10.62, 0.36, 8.65], "O50": [9.75, 0.49, 2.88], "O51": [7.94, 8.93, 6.53], "O52": [10.19, 5.5, 5.2], "O53": [8.29, 3.45, 8.44], "O54": [8.42, 5.64, 0.22], "O55": [2.51, 6.45, 1.53], "O56": [10.79, 5.18, 8.13], "O57": [5.07, 7.06, 6.66], "O58": [4.27, 4.22, 5.29], "O59": [1.73, 2.42, 8.47], "O60": [4.15, 0.89, 0.37], "O61": [2.11, 7.94, 6.68], "O62": [3.02, 9.3, 0.65], "O63": [4.23, 1.31, 7.05], "Y64": [3.68, 6.21, 8.37], "Y65": [5.33, 0.02, 2.38], "Y66": [9.11, 1.6, 9.6], "Y67": [3.55, 0.23, 5.35], "Y68": [3.92, 8.02, 2.21], "Y69": [0.77, 7.26, 2.89], "Y70": [1.0, 4.16, 9.49], "Y71": [9.22, 10.59, 7.34], "Y72": [4.72, 9.48, 10.86], "Y73": [3.13, 3.23, 6.86], "Y74": [3.54, 4.79, 0.21], "Y75": [6.14, 3.82, 9.36], "Y76": [6.92, 7.51, 7.88], "Y77": [7.03, 8.42, 2.4], "Y78": [6.1, 5.54, 5.08], "Y79": [0.47, 6.19, 6.41], "Y80": [2.49, 9.68, 8.36], "Y81": [11.37, 10.82, 10.29], "Y82": [10.52, 1.73, 1.11], "Y83": [9.99, 10.01, 2.58], "Y84": [6.73, 6.69, 10.93], "Y85": [9.45, 4.77, 9.9], "Y86": [1.67, 7.62, 11.09], "Y87": [0.85, 0.73, 7.45], "Y88": [3.23, 1.34, 9.87], "Y89": [10.04, 7.06, 0.66], "Y90": [11.47, 1.03, 4.34], "Y91": [8.06, 10.09, 10.83], "Y92": [10.78, 4.19, 3.5], "Y93": [8.01, 1.88, 3.8], "Y94": [0.48, 9.55, 5.36], "Y95": [1.67, 10.49, 1.93], "Y96": [2.44, 1.93, 1.51], "Y97": [6.29, 1.05, 11.37], "Y98": [8.94, 4.13, 6.38], "Y99": [6.71, 10.37, 5.14], "Y100": [7.39, 3.91, 1.21], "Y101": [3.11, 4.91, 3.69], "Y102": [10.52, 7.62, 8.84], "Y103": [9.03, 7.47, 5.1], "Y104": [5.82, 0.15, 8.03], "Pd105": [3.85, 8.34, 5.41]}}, "gap_in_hse06_ev": 5.15, "gap_in_r2scan_ev": 4.18, "levels": [{"charges": "+1/0", "above_valence_edge_in_hse06_ev": 1.21, "below_conduction_edge_in_hse06_ev": 3.94, "above_valence_edge_in_r2scan_ev": 0.71}, {"charges": "0/−1", "above_valence_edge_in_hse06_ev": 1.2, "below_conduction_edge_in_hse06_ev": 3.95, "above_valence_edge_in_r2scan_ev": 0.61}, {"charges": "−1/−2", "above_valence_edge_in_hse06_ev": 3.12, "below_conduction_edge_in_hse06_ev": 2.04, "above_valence_edge_in_r2scan_ev": 2.48}, {"charges": "−2/−3", "above_valence_edge_in_hse06_ev": 3.33, "below_conduction_edge_in_hse06_ev": 1.82, "above_valence_edge_in_r2scan_ev": 2.62}, {"charges": "+1/−1", "above_valence_edge_in_hse06_ev": 1.2, "below_conduction_edge_in_hse06_ev": 3.95, "above_valence_edge_in_r2scan_ev": 0.66}], "vertical_levels": [{"from_charge": "+1", "to_charge": "0", "above_valence_edge_in_hse06_ev": 3.38, "below_conduction_edge_in_hse06_ev": 1.77}, {"from_charge": "0", "to_charge": "−1", "above_valence_edge_in_hse06_ev": 2.36, "below_conduction_edge_in_hse06_ev": 2.79}, {"from_charge": "−1", "to_charge": "0", "above_valence_edge_in_hse06_ev": 0.1, "below_conduction_edge_in_hse06_ev": 5.05}, {"from_charge": "−1", "to_charge": "−2", "above_valence_edge_in_hse06_ev": 4.82, "below_conduction_edge_in_hse06_ev": 0.33}, {"from_charge": "−2", "to_charge": "−1", "above_valence_edge_in_hse06_ev": 1.62, "below_conduction_edge_in_hse06_ev": 3.53}, {"from_charge": "−2", "to_charge": "−3", "above_valence_edge_in_hse06_ev": 5.48, "below_conduction_edge_in_hse06_ev": -0.33, "notes_on_hse06": ["Here it lies within the conduction band."]}, {"from_charge": "−3", "to_charge": "−2", "above_valence_edge_in_hse06_ev": 1.78, "below_conduction_edge_in_hse06_ev": 3.37}], "u_by_charge_in_hse06_ev": {"0": 0.0, "−1": 1.91, "−2": 0.22}, "states_in_hse06": [{"charge": "+1", "unpaired_electrons": 0, "carriers": "on or beside the defect", "lowest_of_the_charges_tried_at_fermi_levels": "below 1.20 eV", "formation_energy_in_r2scan_ev": 8.26, "correction_included_in_hse06_ev": 0.05, "bonds_of_the_added_Pd": "O at 1.96, O at 2.01, O at 2.01, O at 2.05, O at 2.10, O at 2.25 Å", "other_minima": [{"uncorrected_energy_over_this_in_hse06_ev": 0.54, "unpaired_electrons": 2}], "unpaired_electrons_tried_in_either_method": [0, 2, 4], "starts": {"HSE06": 2, "r²SCAN": 18}, "largest_force_ev_per_angstrom": 0.034, "relaxed_positions_of_atoms_that_moved_over_0.15_angstrom": {"O1": [4.04, 6.6, 4.18], "O6": [5.29, 2.11, 9.47], "O8": [0.31, 8.65, 1.19], "O9": [8.21, 2.56, 11.51], "O12": [6.52, 2.05, 1.99], "O13": [0.25, 2.54, 2.56], "O14": [7.54, -0.05, 6.74], "O16": [3.46, 3.62, 1.93], "O17": [2.52, 5.74, 10.15], "O19": [6.6, 8.79, 10.03], "O22": [1.82, 10.83, 6.39], "O23": [4.4, 10.05, 6.2], "O25": [6.22, 11.01, 0.47], "O26": [8.99, 3.26, 2.56], "O28": [1.13, 0.18, 0.51], "O29": [6.12, 0.23, 4.22], "O30": [7.49, 0.26, 9.71], "O31": [5.79, 4.5, 11.35], "O32": [7.4, 6.42, 3.79], "O33": [5.58, 7.67, 0.98], "O34": [5.67, 6.24, 9.21], "O35": [4.31, 11.02, 9.25], "O37": [3.46, 8.27, 9.57], "O38": [5.3, 8.91, 3.78], "O40": [2.32, 8.85, 3.82], "O41": [8.15, 9.35, 3.93], "O42": [7.27, 3.52, 5.28], "O44": [7.71, 5.98, 6.66], "O45": [11.02, 7.92, 6.68], "O46": [4.86, 4.54, 7.42], "O47": [10.82, 3.12, 10.38], "O50": [9.52, 0.48, 2.98], "O51": [8.06, 8.91, 6.64], "O53": [8.28, 3.49, 8.66], "O57": [5.19, 7.41, 6.51], "O58": [4.23, 3.88, 4.88], "O59": [1.96, 2.45, 8.4], "O60": [4.17, 1.07, 0.33], "O61": [2.52, 7.87, 6.63], "O63": [4.28, 1.25, 6.86], "Y64": [3.67, 6.42, 8.17], "Y65": [5.25, 0.32, 2.26], "Y66": [9.27, 1.67, 9.72], "Y67": [3.45, 0.14, 5.23], "Y73": [3.26, 3.2, 6.68], "Y75": [6.14, 4.08, 9.03], "Y77": [7.05, 8.09, 2.59], "Y78": [5.91, 5.29, 5.38], "Y80": [2.72, 9.79, 8.14], "Y82": [10.06, 1.78, 1.26], "Y83": [9.8, 10.01, 2.74], "Y85": [9.57, 4.86, 9.98], "Y91": [8.06, 10.22, 10.92], "Y93": [7.84, 1.86, 4.03], "Y96": [2.25, 1.95, 1.39], "Y97": [6.29, 1.33, 11.32], "Y98": [8.95, 4.1, 6.53], "Y99": [6.53, 10.16, 5.25], "Y100": [7.41, 4.03, 1.33], "Y101": [2.96, 4.82, 3.58], "Y103": [8.99, 7.36, 5.21], "Y104": [5.86, 0.43, 8.06], "Pd105": [3.94, 8.28, 5.26]}}, {"charge": "0", "unpaired_electrons": 1, "carriers": "on or beside the defect", "formation_energy_in_r2scan_ev": 8.97, "bonds_of_the_added_Pd": "O at 1.93, O at 1.97, O at 1.99, O at 2.12 Å", "atoms_with_most_spin": [{"atom": "Pd105", "spin": 0.57}, {"atom": "O61", "spin": 0.23, "from_the_added_atom_angstrom": 1.9, "bonds": "Pd at 1.93, Y at 2.50, Y at 2.54, Y at 2.67, Y at 2.79 Å"}, {"atom": "O1", "spin": 0.16, "from_the_added_atom_angstrom": 2.0, "bonds": "Pd at 1.97, Y at 2.23, Y at 2.25, Y at 2.35 Å"}], "other_minima": [{"uncorrected_energy_over_this_in_hse06_ev": 0.92, "unpaired_electrons": 3}], "unpaired_electrons_tried_in_either_method": [1, 3], "starts": {"HSE06": 3, "r²SCAN": 18}, "largest_force_ev_per_angstrom": 0.013, "relaxed_positions_of_atoms_that_moved_over_0.15_angstrom": {"O23": [4.81, 10.45, 6.37], "O38": [5.4, 9.61, 3.18], "O40": [2.28, 8.59, 3.94], "Y68": [3.93, 8.12, 2.33], "Pd105": [3.58, 7.75, 5.39]}}, {"charge": "−1", "unpaired_electrons": 0, "carriers": "on or beside the defect", "lowest_of_the_charges_tried_at_fermi_levels": "above 1.20 eV and below 3.12 eV", "formation_energy_in_r2scan_ev": 9.58, "correction_included_in_hse06_ev": 0.1, "bonds_of_the_added_Pd": "O at 2.02, O at 2.03, O at 2.09, O at 2.13 Å", "other_minima": [{"uncorrected_energy_over_this_in_hse06_ev": 0.94, "unpaired_electrons": 2}], "unpaired_electrons_tried_in_either_method": [0, 2], "starts": {"HSE06": 2, "r²SCAN": 16}, "largest_force_ev_per_angstrom": 0.045, "relaxed_positions_of_atoms_that_moved_over_0.15_angstrom": {"O1": [4.61, 6.66, 3.8], "O5": [0.56, 8.97, 9.76], "O18": [1.66, 11.43, 9.04], "O23": [4.78, 10.46, 6.5], "O35": [4.37, 11.0, 9.34], "O38": [5.41, 9.62, 3.17], "O40": [2.24, 8.54, 3.89], "O46": [4.27, 4.14, 8.39], "O57": [4.93, 6.98, 6.62], "Y68": [3.92, 8.13, 2.36], "Y80": [2.99, 9.81, 8.0], "Y99": [6.54, 10.27, 5.18], "Y104": [5.88, 0.3, 7.98], "Pd105": [3.51, 7.59, 5.31]}}, {"charge": "−2", "unpaired_electrons": 1, "carriers": "on or beside the defect", "lowest_of_the_charges_tried_at_fermi_levels": "above 3.12 eV and below 3.33 eV", "formation_energy_in_r2scan_ev": 12.05, "correction_included_in_hse06_ev": 0.42, "bonds_of_the_added_Pd": "O at 2.20, O at 2.20, O at 2.31, O at 2.45 Å", "atoms_with_most_spin": [{"atom": "Pd105", "spin": 0.74}], "other_minima": [{"uncorrected_energy_over_this_in_hse06_ev": 0.25, "unpaired_electrons": 1}], "unpaired_electrons_tried_in_either_method": [1, 3], "starts": {"HSE06": 3, "r²SCAN": 18}, "largest_force_ev_per_angstrom": 0.014, "relaxed_positions_of_atoms_that_moved_over_0.15_angstrom": {"O1": [4.66, 6.55, 3.64], "O23": [4.83, 10.49, 6.35], "O38": [5.42, 9.63, 3.16], "O46": [4.27, 4.11, 8.4], "O61": [1.88, 7.98, 6.78], "Y68": [3.93, 8.13, 2.35], "Pd105": [3.48, 7.64, 5.31]}}, {"charge": "−3", "unpaired_electrons": 0, "carriers": "on or beside the defect", "lowest_of_the_charges_tried_at_fermi_levels": "above 3.33 eV", "formation_energy_in_r2scan_ev": 14.67, "correction_included_in_hse06_ev": 0.91, "bonds_of_the_added_Pd": "O at 2.02, O at 2.03, Y at 3.06 Å", "other_minima": [{"uncorrected_energy_over_this_in_hse06_ev": 0.44, "unpaired_electrons": 0}], "unpaired_electrons_tried_in_either_method": [0, 2], "starts": {"HSE06": 2, "r²SCAN": 17}, "largest_force_ev_per_angstrom": 0.02, "relaxed_positions_of_atoms_that_moved_over_0.15_angstrom": {"O1": [4.64, 6.3, 3.48], "O5": [0.72, 9.03, 9.79], "O23": [4.76, 10.62, 6.23], "O29": [6.38, 0.5, 4.18], "O38": [5.41, 9.63, 3.17], "O40": [2.15, 8.83, 3.56], "O45": [10.39, 8.49, 6.74], "O51": [7.78, 8.92, 6.51], "O57": [5.02, 6.63, 6.71], "O61": [1.36, 7.97, 7.07], "O63": [4.1, 1.3, 7.17], "Y68": [3.93, 8.05, 2.48], "Y102": [10.66, 7.71, 8.79], "Pd105": [4.63, 8.6, 6.45]}}]}